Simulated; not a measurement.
{"fragment": "SiH3SiH2", "formula": "Si2H5", "covered_by": "I*, 7 in the cell, or 6.3 a nm²", "face": "Mo(321)", "about": "Part of a network of reactions for the thermal atomic layer deposition of Mo on itself. The slab was cut from the crystal at rev-vdW-DF2's lattice (a = 3.149 Å), and is 8.2 Å thick, with its lowest 45% of atoms held. It has narrow (110) terraces, between close-packed steps. In rev-vdW-DF2's tests of this slab with Cl, CO and an adatom, a finer k-mesh than the energies' moved an energy of adsorption by up to 0.02 eV (0.9%), a wider cell (where the site was the same) by 0.010 eV (0.5%), and more held layers by 0.007 eV (0.4%), where the percentages are of those energies' mean size.", "method": "Plane-wave PAW DFT in our DFT code. rev-vdW-DF2 made the structures and vibrations, from starts that learned potentials proposed, and r²SCAN+rVV10, optB88-vdW and RPBE are single points on those structures. optB88-vdW is close kin to rev-vdW-DF2, so their agreement shows little. RPBE has no dispersion, so it binds large fragments too weakly, to the slab and to each other. A star marks what is adsorbed. Energies are electronic, with no zero-point energy unless they say so. PET-MAD ran with D3 dispersion. The slab is Mo66, with its lowest 30 atoms held, in a cell of 1.11 nm² by 25 Å, with a dipole correction. Its k-mesh is 2×2 shifted for structures and 3×3 for energies, which are extrapolated from a Gaussian smearing of 0.2 eV. Each energy had a search for lower electronic states. rev-vdW-DF2's also tested for a magnet, and the other methods have spin only where it found one. In a bond or a structure the slab's atoms are marked (s) and the layer's (l), and z is from the slab's highest atom under the layer alone. Atoms count as bonded within 1.22 times the sum of their covalent radii plus 0.1 Å, and hollows of different stacking aren't told apart. Wavenumbers are with the slab held still, so by the reduced mass the stretch of a bond to one of its atoms is too low, by up to about half where that atom is much the lighter. The layer is held still too, so the stretch of a heavy atom's bond to one of its light atoms can be several times too low. The layer's copies are spectators, and whatever the equation names is added to them. Every structure has that same count, which stay whole on the slab but are arranged anew, and its energy is taken against the layer alone, as its own search arranged it, which needn't be the lowest way. What is added can squeeze the spectators into the rest of a small cell, which can cost more than on a wide face at this coverage. Only a metal atom that is added, bare or in a complex, may bond to spectators, and not if one of its ligands is their like. Any other bond to one counts as another species, and so as another step. Whether such a layer would form, or last at a process's temperature, isn't tested here.", "the_layer_alone_in_rev-vdW-DF2": {"copies_by_their_bonds": {"I to 3 Mo": 3, "I to 2 Mo": 3, "I to 5 Mo": 1}}, "known_errors": ["Against 9 binding energies of H, O and small molecules on Ru, Rh and Ir, derived from measurements, the mean absolute error was 0.33 eV (29% of the mean size) in rev-vdW-DF2, 0.49 (43%) in r²SCAN+rVV10, 0.33 (29%) in optB88-vdW and 0.29 (25%) in RPBE. In rev-vdW-DF2, all of them were too strong. RPBE's error is mostly that of NH₃ and two alkanes, which it binds too weakly or not at all. In rev-vdW-DF2, 7 differences between them of over 0.2 eV (0.61 on average) were 25% off, and 100% had the right sign. So rev-vdW-DF2 missed our pass mark (0.2 eV and 25%, with differences under 50% off and 85% right in sign). Trends between faces are barely tested. No measured case had a halogen, a precursor or a large ligand, or was on Mo or a compound.", "That check is of clean faces. Among spectators only two values were checked, water's binding among O on Ru and CO's barrier to burning among O on Rh (with 0.44 of a layer, against the measured 0.5), and the mean absolute error was 0.18 eV (20% of the mean size) in rev-vdW-DF2, 0.33 (37%) in r²SCAN+rVV10, 0.18 (21%) in optB88-vdW and 0.27 (30%) in RPBE. These are too few for a pass.", "A lower arrangement may exist. A fragment that is no step's reactant has seldom had such a start.", "Of 161 random states and tops on covered faces, a search twice as long from another seed found one lower by over 0.1 eV for 29 (18%), by 1.12 eV at most, and only a higher one for 25. It found one for 1 of the 2 that had none.", "In 14 random cases with no spin in the narrower cells, VASP's r²SCAN+rVV10 gave the saddles' heights over their two ends within 0.008 eV of this program's on average (1.0% of their mean size), and 0.04 eV at worst."], "search": "The learned potential PET-MAD relaxed 68 starts, and then 32 changes to the lowest. One more had DFT's state on the clean face, held while the spectators settled. Some were set aside, as it broke up (32 starts); it bonded to a spectator (16 starts); two spectators came within bonding distance (1 start). Another learned potential relaxed the lowest again. DFT relaxed 6 of the proposed structures.", "reaction": "2 SiH4(g) → SiH3SiH2* + 1.5 H2(g)", "in_rev-vdW-DF2": {"bonded": "Si to 4 Mo; H to 1 Mo (×2); Si to 2 Mo", "bonded_on_the_clean_face": "Si to 3 Mo (×2); H to 1 Mo (×3)", "bonds_to_the_slab_Å": {"Si1–Mo(s)": [2.47, 2.48, 2.67, 3.11], "H2–Mo(s)": [1.84], "Si4–Mo(s)": [2.54, 2.66], "H5–Mo(s)": [1.89]}, "own_bonds_Å": {"Si1–H2": 1.69, "Si1–H3": 1.5, "Si1–Si4": 2.82, "Si4–H5": 1.63, "Si4–H6": 1.51, "Si4–H7": 1.5}, "bader_charge_e": -0.6, "bader_charges_e": {"Si1": 0.83, "H2": -0.53, "H3": -0.62, "Si4": 1.6, "H5": -0.58, "H6": -0.65, "H7": -0.65}, "work_function_eV": {"the_layer_alone": 4.52, "with_it": 4.48}, "wavenumbers_cm-1": "124 147 187 255 286 342 361 431 500 519 614 638 750 941 1094 1318 1413 1505 2064 2083 2103", "to_the_nearest_spectators_Å": ["H2–I(l) 2.98", "H5–I(l) 3.05", "Si4–I(l) 3.66"]}, "doubts": ["Some of these results are doubtful; see the notes after them."], "notes_on_the_results": {"doubts": ["In rev-vdW-DF2 4 of 6 starts of SiH3SiH2* on the clean face didn't stay as they were. The lowest of those became 2 SiH2* + H*, 0.03 eV below the given state, which may be short-lived."]}, "run_times": ["a search for a fragment's layers with the learned potential PET-MAD (78 atoms): 1,413 s on 16 vCPUs (AMD EPYC).", "anneals by molecular dynamics, and relaxations with a learned potential, and not DFT (73 atoms): 92 s on one shared H100.", "relaxations with a learned potential, and not DFT, 2 runs (73 to 80 atoms): 1 s each on one shared H100.", "rev-vdW-DF2 relaxation of a slab in our DFT code, 11 runs (73 to 80 atoms): 105 to 617 s each on 16 vCPUs (AMD EPYC, Intel Xeon).", "rev-vdW-DF2 single point on a slab in our DFT code, with a search for lower electronic states, 3 runs (73 to 80 atoms): 36 to 488 s each on 16 vCPUs (AMD EPYC, Intel Xeon).", "a search for a fragment's poses with the learned potential PET-MAD (73 atoms): 167 s on 16 vCPUs (Intel Xeon).", "a search for a fragment's poses among spectators with the learned potential PET-MAD (80 atoms): 300 s on 16 vCPUs (AMD EPYC).", "a search for spectators' places around a held fragment with the learned potential PET-MAD (80 atoms): 75 s on 16 vCPUs (Intel Xeon).", "r²SCAN+rVV10 single point on a slab in our DFT code, with a search for lower electronic states, 2 runs (73 to 80 atoms): 234 to 337 s each on 16 vCPUs (AMD EPYC, Intel Xeon).", "optB88-vdW single point on a slab in our DFT code, with a search for lower electronic states, 2 runs (73 to 80 atoms): 59 to 87 s each on 16 vCPUs (AMD EPYC).", "RPBE single point on a slab in our DFT code, with a search for lower electronic states, 2 runs (73 to 80 atoms): 54 to 60 s each on 16 vCPUs (AMD EPYC, Intel Xeon).", "rev-vdW-DF2 force constants of an adsorbate by finite differences in our DFT code, 2 runs (80 atoms): 404 to 508 s each on 16 vCPUs (AMD EPYC, Intel Xeon)."]}